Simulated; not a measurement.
{"formula": "AlTi4N3", "space_group": "P6_3/mmc", "property": "the optical frequencies, with the atoms that move in each", "method": {"name": "lattice dynamics at Γ, starting from the crystal as relaxed in PBE+D3", "program": "our DFT code", "run_in": "PBE+D3", "as_run": ["Our DFT code calculated the vibrations at Γ by perturbation theory in PBE+D3, for the relaxed crystal."], "in_general": "The harmonic frequencies at the zone centre of the primitive cell are calculated in the ground state's own method and magnetic order, for a metal or an insulator. They leave out the longitudinal shift, anharmonicity and the rest of the zone, so they can't show that a crystal is stable. Against 15 or more crystals' measurements, r²SCAN's and HSE06's highest frequency was typically 2 or 3% off, more if soft. Our DFT code gives the force constants, or VASP the forces on displaced atoms, from which our own scripts take them. The scripts impose the crystal's symmetry and the acoustic sum rule, and find the modes."}, "notes": ["Our DFT code calculated the vibrations at Γ by perturbation theory in PBE+D3, for the relaxed crystal."], "values": {"lowest_optical_vibration_at_Γ_in_cm⁻¹": 71, "highest_vibration_at_Γ_without_the_longitudinal_shift_in_cm⁻¹": 625}, "structure": {"cell": {"a": 2.96, "c": 23.202}, "sites": [["Al", "2c", "1/3", "2/3", 0.25], ["Ti", "4e", 0, 0, 0.1549], ["Ti", "4f", "1/3", "2/3", 0.054], ["N", "2a", 0, 0, 0], ["N", "4f", "1/3", "2/3", 0.6058]], "relaxed_in": "PBE+D3", "starting_structure": "a measured one from the Crystallography Open Database"}, "notes_on_the_results": {"notes": ["Optical vibrations at Γ in cm⁻¹, each with the element that has the largest share of its kinetic energy: 71 (×2, 81% Ti), 100 (×2, 62% Ti), 107 (81% Ti), 146 (×2, 88% Ti), 157 (66% Ti), 165 (×2, 65% Al), 190 (×2, 63% Al), 218 (×2, 96% Ti), 224 (×2, 73% Ti), 228 (88% Ti), 242 (×2, 100% Ti), 243 (×2, 92% Ti), 284 (49% Ti), 346 (57% Al), 353 (96% Ti), 393 (55% Ti), 409 (100% Ti), 422 (82% Ti), 514 (×2, 89% N), 514 (×2, 89% N), 575 (83% N), 576 (83% N), 588 (88% N), 591 (87% N), 593 (×2, 88% N), 595 (×2, 88% N), 604 (×2, 88% N), 606 (×2, 88% N), 616 (94% N), 625 (94% N).", "Each element's frequency in cm⁻¹, if one of its atoms moved in every primitive cell, all in step, with the other atoms held, as a root mean square over sites and directions: Al 235, Ti 279 and N 548. That leaves out the forces between an atom and its own copies, the nearest 3.0 Å away, so an atom that moved alone could be far faster. The root mean square of all the frequencies at Γ, with the three acoustic ones as zero, is 398 cm⁻¹."]}, "run_times": {"this_calculation": ["Our DFT code, PBE+D3 DFPT Γ-point phonons with their ground state (16 atoms, 867 k-points): 4.8 min on 16 vCPUs (Intel Xeon)."]}}